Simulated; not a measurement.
{"formula": "CaSi2B2O8", "space_group": "P-1", "property": "refractive index and optical absorption", "method": {"name": "r²SCAN by independent particles, moved to HSE06's gap, without excitons, local fields, phonons or spin–orbit coupling", "program": "dft", "known_error": "In our tests on 54 crystals with direct gaps over 1.2 eV, it missed the refractive index measured below the gap by 3% on average, while Abbe numbers were about a quarter too high, and absorption near the edge was often only half the measured."}, "notes": ["The onsets share the error of HSE06's gap. In our tests on 19 crystals other than halides to which it gave over 6 eV, HSE06 missed the measured gap, mostly an edge of absorption, by 0.65 eV on average, and was usually too narrow.", "Coordinates of k are in the reciprocal axes of the conventional cell.", "The remaining notes are on the crystal's structure and ground state.", "The gap in r²SCAN is typically 20 to 30% too narrow, by our tests."], "values": {"refractive_index_at_long_wavelengths": 1.74, "electronic_permittivity": 3.04, "refractive_index_at_589_nm": 1.75, "birefringence_at_long_wavelengths": 0.01, "birefringence_at_589_nm": 0.01, "abbe_number": 96, "onset_of_direct_absorption_at_1_per_μm_eV": 8.64, "onset_above_band_gap_eV": 0.62, "onset_of_direct_absorption_at_10_per_μm_eV": 9.18, "direct_absorption_at_589_nm_per_μm": 0, "efficiency_of_an_ideal_solar_cell_0.5_μm_thick_by_direct_absorption_percent": 0.0}, "measured": ["Measured on CaB2Si2O8 (danburite): refractive index 1.633 (at 589 nm, mean of highest and lowest indices).", "Measured on CaB2Si2O8 (danburite): refractive index 1.63 (at 589 nm, birefringent).", "Measured on CaB2Si2O8 (danburite, Pnma): size of the birefringence 0.006 (single crystal, at 589 nm).", "Measured on CaB2Si2O8 (danburite, Pnma): size of the birefringence 0.006 (single crystal, at 589 nm, approximate, yellow natural gem)."], "structure": {"cell": {"a": 5.65, "b": 5.676, "c": 7.011, "alpha": 104.13, "beta": 90.91, "gamma": 95.82}, "sites": [["Ca", "2i", 0.0822, 0.3171, 0.2211], ["Si", "2i", 0.3152, 0.8254, 0.5109], ["Si", "2i", 0.4344, 0.9054, 0.1564], ["B", "2i", 0.0576, 0.2036, 0.7691], ["B", "2i", 0.3829, 0.5268, 0.7759], ["O", "2i", 0.0406, 0.7621, 0.4113], ["O", "2i", 0.1295, 0.8798, 0.109], ["O", "2i", 0.1906, 0.4353, 0.8792], ["O", "2i", 0.2422, 0.0202, 0.7376], ["O", "2i", 0.3014, 0.5797, 0.6021], ["O", "2i", 0.3873, 0.074, 0.3947], ["O", "2i", 0.4276, 0.6434, 0.2571], ["O", "2i", 0.4897, 0.2103, 0.0829]], "relaxed_in": "r²SCAN", "starting_structure": "a calculated one from the Materials Cloud three-dimensional crystals database, as copied in the data set Massive Atomic Diversity"}, "ground_state": {"method": "r²SCAN", "program": "dft", "energy_above_hull_meV_per_atom": 159, "magnetic_order": "none"}, "notes_on_the_results": {"notes": ["Every transition is moved up by 1.31 eV, which makes the least direct gap 8.40 eV, as in HSE06. The band gap in HSE06 is 8.03 eV, and without phonons nothing is absorbed between the two.", "The transition across r²SCAN's least direct gap, at a point near k = (0.45, 0.05, −0.51), is weak: its Kane energy 2|p|²/m is 0.06 eV, as a mean over polarisations. The first transition at that point whose mean Kane energy is 1 eV or more lies 2.05 eV higher.", "Some polarisation reaches 1 per μm at 8.52 eV, and at 8.85 eV all of them do, a spread of 0.32 eV. The first polarisation lies at 32° from b and the last at 46° from a, 83° apart.", "Up to 15 eV, the mean ε₂, smoothed, has a peak of 3.2 at 10.5 eV.", "The remaining notes are on the crystal's structure and ground state.", "The crystal lies 159 meV per atom above another structure of this formula, a measured one (COD 9011472) in space group Pnma."]}, "run_times": {"this_property": ["HSE06 single point with band energies (26 atoms, 30 k-points, bands at 8 k-points): 31 s on 16 vCPUs (AMD EPYC).", "r²SCAN single point with independent-particle optics, 2 runs (26 atoms, 75 k-points): 12 s (1 k-point for the optics, 56 empty bands) and 3.4 min (74 empty bands) on 16 vCPUs (AMD EPYC).", "Together these used 65 vCPU-minutes."]}}